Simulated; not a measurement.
{"formula": "TiAgIn2", "space_group": "P4/mmm", "property": "Bader charges", "method": {"name": "r²SCAN, with Bader's analysis of the density", "program": "our DFT code", "known_error": "In our tests on over 100 crystals, our DFT code's and VASP's mean charges of an element differed by 0.01 e in the median, and by about 0.3 e at most, in perchlorates, where our DFT code's match a calculation with all the electrons."}, "notes": ["A Bader charge is not an oxidation state: in a salt it's usually smaller, and in an alloy it also counts how the atoms share the space.", "Our own script averages the atoms' charges, and gives any maximum of the density on a bond between two like atoms of a non-metal or metalloid to those atoms.", "Electrons between the atoms, as in an electride, count as an atom's unless the density has a maximum there."], "caution": "The crystal's structure or ground state is in some doubt; see the notes after the results.", "structure": {"cell": {"a": 3.065, "c": 8.239}, "sites": [["Ti", "1a", 0, 0, 0], ["Ag", "1b", 0, 0, 0.5], ["In", "2h", 0.5, 0.5, 0.2462]], "relaxed_in": "r²SCAN", "starting_structure": "a calculated one from the Alexandria database"}, "values": {"mean_charges_e": {"Ti": 0.85, "Ag": -0.26, "In": -0.29}, "mean_basin_volumes_Å3": {"Ti": 13.9, "Ag": 19.5, "In": 22.0}}, "ground_state": {"method": "r²SCAN", "program": "our DFT code", "energy_above_hull_meV_per_atom": 63, "magnetic_order": "antiferromagnetic", "kind_of_order_is_decided_in_this_method": false}, "notes_on_the_results": {"notes": ["The remaining notes are on the crystal's structure and ground state.", "The magnetic order is undecided, since the lowest states are too close to rank with confidence. Only some starts reach its moments, and DFT often gives such a metal moments that the real one lacks, so this one's may not be real."]}, "run_times": {"this_property": ["Our DFT code, r²SCAN single point with Bader charges (8 atoms, 1,440 k-points, spin-polarised): 2.9 min on 16 vCPUs (Intel Xeon)."]}}